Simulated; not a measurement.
{"conductor": "ZrN (rock salt)", "boundary": "Σ3 (11-1)/(-1-15)[1-10] asymmetric tilt boundary", "disorientation_deg": 60.0, "series": ["The resistance of grain boundaries in ZrN (rock salt): the misorientation of the (111) twin, on other planes through [1-10]", "The resistance of the Σ3 (11-1)/(-1-15)[1-10] asymmetric tilt boundary in cubic conductors"], "method": "Landauer transmission at zero bias between two semi-infinite perfect crystals, from plane-wave PAW DFT in our DFT code, in r²SCAN, PBEsol and LAK (the meta-GGA of Lebeda, Aschebrock and Kümmel), all on one structure. The junction's potential comes from a slab of 226 atoms, with about 15 Å or more of each crystal, k-points that span 57 Å or more, Fermi–Dirac occupations at 300 K and no search for lower electronic states. Each crystal's potential comes from a bulk run of its own. The plane waves fade out smoothly around 510 eV in r²SCAN, 480 eV in PBEsol and 570 eV in LAK. The conductance per area, G, is averaged over the electrons' energies at 300 K, with the atoms at rest, and is summed over 375 inequivalent k-points in r²SCAN, which the program refined. With G₁ and G₂ the perfect crystals' ballistic conductances, the specific resistance is 1/G − (1/G₁ + 1/G₂)/2, a formula that takes the arriving electrons' directions to be randomised. 1 fΩ m² is 10⁻¹⁵ Ω m². In r²SCAN, PBEsol and LAK we left out the program's second self-consistent run, at 300 K and on refined k-points.", "structure_found_by": "The clean boundary is flat, ordered and at 0 K. 835 trials on interatomic potentials, ranked by the learned potential PET-MAD, proposed its forms, at the crystal's own composition. r²SCAN relaxed the best in a periodic bicrystal, whose boundaries are about 14 Å apart, and this is the lowest that ended soundly, or the simplest that ties with it. It was then set between two perfect crystals at r²SCAN's lattice, which were held at the offset of that bicrystal's grains, and r²SCAN relaxed the 21 Å between them again, in a slab with about 7 Å or more of each.", "tests": "On 15 ordered grain boundaries in 11 conductors, 25 Å of each crystal in the slab changed the resistance by at most 0.5%. Relaxing a region about 10 Å thicker around each of those boundaries changed its resistance by at most 2%. As a second code, SIESTA with TBtrans repeated 200 of our smaller ordered boundaries in PBEsol, on the same structures and by the same formula. Of those, 95 had a guest, and 183 were drawn at random. It gave no result on 2 more. Our DFT code's whole resistance differed from SIESTA's by a median 1.3%, and by at most 20%.", "lab_check": "We found no usable measurement of the resistance of a boundary or fault in such a compound. On elemental metals' clean boundaries this method missed its lab check, as in earlier studies, since real polycrystals resisted up to several times as much.", "doubts": ["Some of these results are doubtful; see the notes after them."], "results": {"r²SCAN": {"specific_resistance_fOhm_m2": 1.9, "conductance_per_fOhm_m2": 0.3583, "perfect_crystal's_ballistic_conductance_per_fOhm_m2": {"lower grain": 1.17, "upper grain": 1.08}, "percent_of_channels_reflected": {"lower grain": 69.3, "upper grain": 66.9}, "percent_that_must_reflect_for_want_of_a_channel_at_the_same_wavevector_of_this_cell": {"lower grain": 12.0, "upper grain": 5.0}, "program's_estimate_of_the_k_sum's_error_in_the_conductance_percent": 0.6}, "PBEsol": {"specific_resistance_fOhm_m2": 1.85, "conductance_per_fOhm_m2": 0.3655, "perfect_crystal's_ballistic_conductance_per_fOhm_m2": {"lower grain": 1.17, "upper grain": 1.08}, "percent_of_channels_reflected": {"lower grain": 68.7, "upper grain": 66.2}, "percent_that_must_reflect_for_want_of_a_channel_at_the_same_wavevector_of_this_cell": {"lower grain": 12.0, "upper grain": 5.0}, "program's_estimate_of_the_k_sum's_error_in_the_conductance_percent": 0.7}, "LAK": {"specific_resistance_fOhm_m2": 1.92, "conductance_per_fOhm_m2": 0.3552, "perfect_crystal's_ballistic_conductance_per_fOhm_m2": {"lower grain": 1.16, "upper grain": 1.08}, "percent_of_channels_reflected": {"lower grain": 69.5, "upper grain": 67.2}, "percent_that_must_reflect_for_want_of_a_channel_at_the_same_wavevector_of_this_cell": {"lower grain": 12.0, "upper grain": 5.0}, "program's_estimate_of_the_k_sum's_error_in_the_conductance_percent": 0.6}}, "range_across_methods_as_percent_of_their_mean": 4.1, "resistivity_that_one_such_boundary_across_a_line_every_10_nm_would_add_uOhm_cm": {"r²SCAN": 19.0, "PBEsol": 18.5, "LAK": 19.2}, "copper_calculated_likewise": {"boundary": "Σ5 (210)[001] symmetric tilt boundary", "specific_resistance_fOhm_m2": {"r²SCAN": 0.142, "PBEsol": 0.14, "LAK": 0.146}, "this_boundary's_over_that": {"r²SCAN": 13, "PBEsol": 13, "LAK": 13}}, "the_boundary": {"about": "In r²SCAN, for the clean boundary in the periodic bicrystal. A bond joins unlike atoms within 2.87 Å. An atom is disturbed if its neighbours lie, as a root mean square, over a tenth of the shortest bond from their places in either grain.", "lattice_constants_A": [4.586, 4.586, 4.586], "energy_J_m2": 2.075, "excess_volume_A3_per_A2": 0.74, "repeat's_area_A2": 54.6, "the_boundary's_plane_is": "no mirror or glide plane", "disturbed_atoms_per_nm2": 51.2, "net_bonds_missing_per_nm2": 22.0, "shortest_distances_A": {"bicrystal": {"N–N": 3.09, "N–Zr": 2.14, "Zr–Zr": 3.1}, "bulk": {"N–N": 3.24, "N–Zr": 2.29, "Zr–Zr": 3.24}}}, "its_electrons": {"method": "r²SCAN", "percent_reflected_at_0.15_eV_below_the_Fermi_level_at_it_and_0.15_eV_above": [69, 68, 67], "least_and_most_Bader_charge_e": {"between_the_crystals": {"N": [-1.99, -1.8], "Zr": [1.37, 2.17]}, "in_the_lower_crystal": {"Zr": 1.98, "N": -1.98}}}, "structure": {"repeat_in_the_plane_A": [[6.4854, 0.0, 0.0], [-1.6214, 8.4248, 0.0]], "lower_crystal": {"fills_the_heights_below_A": 3.674, "vectors_A": [[-1.6214, -2.8083, 0.0], [1.6214, -2.8083, 0.0], [0.0, -1.8722, 2.6477]], "atoms_A": [["Zr", 2.432, 5.148, 5.659], ["N", 2.432, 1.404, 6.983]]}, "atoms_between_A": [["N", 2.432, 3.275, 4.32], ["N", 4.054, 0.47, 4.317], ["N", 4.054, 6.088, 4.322], ["N", 5.675, 3.272, 4.316], ["N", 0.811, 0.468, 4.316], ["N", 0.811, 6.089, 4.323], ["Zr", 2.433, 5.149, 5.643], ["Zr", 4.055, 2.344, 5.641], ["Zr", 4.053, 7.958, 5.649], ["Zr", -0.81, 5.144, 5.64], ["Zr", 0.81, 2.342, 5.635], ["Zr", 0.812, 7.959, 5.653], ["N", 2.432, 1.398, 6.979], ["N", 5.675, 1.402, 6.979], ["N", 4.05, 4.224, 6.971], ["N", 0.814, 4.222, 6.973], ["N", -0.806, 7.017, 6.979], ["N", 2.428, 7.018, 6.98], ["Zr", 5.67, 3.281, 8.26], ["Zr", 2.438, 3.264, 8.276], ["Zr", 4.058, 0.46, 8.29], ["Zr", 4.053, 6.099, 8.283], ["Zr", 0.806, 0.469, 8.294], ["Zr", 0.811, 6.094, 8.295], ["N", 0.827, 2.321, 9.61], ["N", 2.434, 5.154, 9.621], ["N", -0.811, 5.15, 9.62], ["N", 0.812, 7.964, 9.626], ["N", 4.039, 2.349, 9.631], ["N", 4.054, 7.96, 9.638], ["Zr", 5.672, 1.433, 10.929], ["Zr", 0.818, 4.171, 10.932], ["Zr", 4.052, 4.233, 10.973], ["Zr", 2.42, 7.059, 11.008], ["Zr", -0.796, 7.057, 11.007], ["Zr", 2.435, 1.347, 11.02], ["N", 5.682, 3.275, 12.172], ["N", 0.809, 6.005, 12.18], ["N", 2.428, 3.268, 12.182], ["N", 0.757, 0.503, 12.237], ["N", 4.109, 0.509, 12.243], ["N", 4.058, 6.151, 12.322], ["Zr", 4.056, 2.348, 13.529], ["Zr", 0.811, 2.345, 13.532], ["Zr", -0.767, 5.248, 13.541], ["Zr", 2.392, 5.256, 13.537], ["Zr", 4.059, 7.913, 13.709], ["N", -0.799, 6.962, 14.823], ["N", 2.427, 6.968, 14.822], ["Zr", 0.812, 8.401, 15.163], ["N", 0.857, 1.66, 15.653], ["N", 4.013, 1.665, 15.651], ["Zr", 5.677, 3.134, 16.154], ["Zr", 2.432, 3.233, 16.165], ["N", 4.061, 4.721, 16.642], ["N", 0.814, 4.733, 16.68], ["Zr", -0.835, 6.253, 16.874], ["Zr", 2.47, 6.278, 16.874], ["N", 0.813, 7.829, 17.322], ["N", 4.06, 7.772, 17.521], ["Zr", 0.792, 0.938, 17.747], ["Zr", 4.079, 0.942, 17.748], ["N", 2.433, 2.488, 18.286], ["N", 5.681, 2.492, 18.302], ["Zr", 4.059, 4.059, 18.786], ["Zr", 0.813, 4.06, 18.785], ["N", -0.806, 5.636, 19.176], ["N", 2.437, 5.633, 19.182], ["Zr", 0.816, 7.185, 19.617], ["Zr", 4.058, 7.167, 19.669], ["N", 4.056, 0.302, 20.043], ["N", 0.817, 0.3, 20.044], ["Zr", 5.68, 1.844, 20.503], ["Zr", 2.436, 1.856, 20.511], ["N", 0.814, 3.417, 20.971], ["N", 4.059, 3.416, 20.978], ["Zr", -0.805, 4.977, 21.416], ["Zr", 2.435, 4.982, 21.418], ["N", 4.059, 6.543, 21.844], ["N", 0.814, 6.552, 21.813], ["Zr", -0.803, 8.101, 22.299], ["Zr", 2.434, 8.1, 22.295], ["N", 5.679, 1.242, 22.71], ["N", 2.437, 1.24, 22.714], ["Zr", 0.815, 2.799, 23.158], ["Zr", 4.058, 2.791, 23.162], ["N", -0.807, 4.351, 23.63], ["N", 2.438, 4.351, 23.627], ["Zr", 0.816, 5.928, 24.036], ["Zr", 4.058, 5.926, 24.029], ["N", -0.806, 7.476, 24.508], ["N", 2.437, 7.476, 24.507]], "upper_crystal": {"fills_the_heights_above_A": 24.711, "vectors_A": [[3.2427, 0.0, 0.0], [1.6214, 8.4248, 0.0], [0.0, 3.1203, 0.8826]], "atoms_A": [["Zr", 5.68, 4.983, 21.401], ["N", 5.68, 1.239, 22.725]]}}, "notes_on_the_results": {"doubts": ["Few or none of the search's random starts led straight to this form, so a lower one may well exist.", "In the transmission's longer slab r²SCAN leaves a force of 0.27 eV/Å on a relaxed atom."]}, "run_times": ["r²SCAN relaxation between two leads, in our DFT code (154 atoms): 391 s on 32 vCPUs (AMD EPYC 9755).", "r²SCAN transmission in our DFT code, in which at least one calculation stopped for want of memory (226 atoms): 1,129 s on 32 vCPUs (AMD EPYC 9755).", "r²SCAN transmission in our DFT code (226 atoms): 182 s on one H100.", "PBEsol transmission in our DFT code (226 atoms): 167 s on one H100.", "LAK transmission in our DFT code, in which at least one calculation stopped for want of memory (226 atoms): 1,355 s on 32 vCPUs (Intel Xeon).", "LAK transmission in our DFT code (226 atoms): 224 s on one H100."]}